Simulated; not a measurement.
{"formula": "C6H10N18O2", "space_group": "P-1", "property": "effective masses", "method": {"name": "r²SCAN+rVV10 without spin–orbit coupling or phonons, as the bare bands' conductivity masses, averaged over each edge's carriers at 300 K", "program": "The DFT code and BoltzTraP2 26.3.1"}, "notes": ["A carrier's mass is the harmonic mean over directions.", "The distance to the next band is the least at one k-point, among the states within 0.1 eV of the edge.", "A density-of-states mass gives the effective density of states at 300 K, and can lie under the conductivity mass where a band isn't parabolic.", "Values are capped at 50 mₑ. A heavier mass is only rough, and the interpolation's noise can make it far too light.", "Coordinates of k are in the reciprocal axes of the conventional cell.", "The remaining notes are on the crystal's structure and ground state.", "In a crystal of molecules, the gap in r²SCAN+rVV10 was typically 35 to 45% narrower than by G₀W₀ in our tests."], "structure": {"cell": {"a": 6.33, "b": 7.935, "c": 8.364, "alpha": 65.94, "beta": 66.36, "gamma": 74.83}, "sites": [["C", "2i", 0.0131, 0.0973, 0.4581], ["C", "2i", 0.0695, 0.6014, 0.6625], ["C", "2i", 0.4243, 0.9618, 0.9827], ["H", "2i", 0.0876, 0.3286, 0.8039], ["H", "2i", 0.263, 0.4485, 0.2995], ["H", "2i", 0.3464, 0.4247, 0.7199], ["H", "2i", 0.3924, 0.8526, 0.6213], ["H", "2i", 0.4786, 0.8187, 0.4189], ["O", "2i", 0.3648, 0.672, 0.2406], ["N", "2i", 0.1505, 0.3549, 0.3363], ["N", "2i", 0.1603, 0.7642, 0.5856], ["N", "2i", 0.1822, 0.4366, 0.7187], ["N", "2i", 0.2034, 0.1674, 0.4115], ["N", "2i", 0.2056, 0.7743, 0.0087], ["N", "2i", 0.2095, 0.9222, 0.8611], ["N", "2i", 0.3387, 0.7957, 0.0884], ["N", "2i", 0.3427, 0.0392, 0.8409], ["N", "2i", 0.3903, 0.7671, 0.5587]], "relaxed_in": "r²SCAN+rVV10", "starting_structure": "a measured one from the Crystallography Open Database"}, "values": {"electron_mass_mₑ": 12, "electron_masses_by_direction_mₑ": {"at 4° from [110]": 6.8, "at 15° from [1−10]": 11, "at 6° from the normal to the ab plane": "over 50"}, "electron_density_of_states_mass_mₑ": 8.0, "effective_density_of_conduction_states_at_300_K_per_cm3": 5.6e+20, "conduction_bottom_at": "zone-boundary point k = (0.5, 0.5, 0.5)", "distance_to_the_next_conduction_band_eV": 0.41, "hole_mass_mₑ": 26, "hole_masses_by_direction_mₑ": {"at 11° from [01−1]": 9.9, "at 16° from [1−1−1]": "over 50", "at 12° from a": "over 50"}, "hole_density_of_states_mass_mₑ": 18, "effective_density_of_valence_states_at_300_K_per_cm3": 1.9e+21, "valence_top_at": "zone-boundary point k = (0.5, 0, 0.5)", "distance_to_the_next_valence_band_eV": 0.26}, "ground_state": {"method": "r²SCAN+rVV10", "program": "dft", "energy_above_hull_meV_per_atom": 364, "magnetic_order": "none"}, "notes_on_the_results": {"notes": ["Electrons, whose edge lies at the zone-boundary point k = (0.5, 0.5, 0.5): 6.81 mₑ at 4° from [110], 10.8 at 15° from [1−10] and 70 at 6° from the normal to the ab plane, with a harmonic mean of 11.8. Their density-of-states mass, with all bands and valleys, is 7.97 mₑ. At the edge's own wavevector, the next band lies 0.70 eV higher. Among the states within 0.1 eV of the edge, that vertical distance falls to about 0.41 eV.", "Holes, whose edge lies at the zone-boundary point k = (0.5, 0, 0.5): 9.94 mₑ at 11° from [01−1], 120 at 16° from [1−1−1] and 220 at 12° from a, with a harmonic mean of 26.4. Their density-of-states mass, with all bands and valleys, is 17.8 mₑ. At the edge's own wavevector, the next band lies 0.46 eV lower. Among the states within 0.1 eV of the edge, that vertical distance falls to about 0.26 eV."], "on_the_method": {"known_error": "We have no test on crystals of molecules or on bands as narrow as its electrons' and holes', whose masses depend strongly on the functional, and whose real carriers often hop as small polarons."}}, "run_times": {"this_property": ["r²SCAN+rVV10 single point with band energies, 5 runs (36 atoms, 36 k-points): from 7 s (bands at 1 k-point) to 34 s (bands at 320 k-points) on 16 vCPUs (AMD EPYC), summing to 97 s.", "BoltzTraP2, band interpolation and Boltzmann transport (36 atoms, 3 bands, 340 irreducible k-points): 2 s on 4 vCPUs (Intel Xeon).", "Together these used 26 vCPU-minutes."]}}